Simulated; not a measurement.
{"film": "amorphous InGaZnO₄ of low density (4.75 g/cm³)", "defect": "one H in an oxygen vacancy", "method": "Plane-wave PAW DFT in VASP 6.6.1, with the potentials In_d, Ga_d_GW, Zn, O and H, at 450 eV, in a periodic amorphous cell of about 72 metal atoms, made self-consistent at the one k-point (¼, ¼, ¼). Each run begins with a rough one in PBEsol, which in a charged cell gives a BRMIX warning, as it starts from neutral atoms. Every run is a single point at a structure that r²SCAN relaxed in our DFT code, in a cell that a learned potential had quenched. A defect's structure is a minimum from a search about one site. It needn't be the lowest there, nor its charge the stable one. The cell has one defect for about 100 O, and a uniform background cancels any charge. Its O are matched to the perfect film's by the least movement, which also names any vacant site, and a distance from the defect is from the nearest of that site and its H. r²SCAN and LAK are meta-GGAs, and HSE06 is a screened hybrid. A shift is a core electron's binding energy, as XPS sees it, less its element's mean in the perfect cell. An initial-state shift has no hole, and is that of the depth of r²SCAN's 1s level, for the metals too. A shift with the hole comes from the cost in total energy of taking an electron from one atom's O 1s, In 3d, Ga 2p or Zn 2p shell and out of the cell, while the valence electrons relax, without spin, and the atoms and the other core electrons are held. That cost less the 1s level's depth is set against its mean over eight O, or two atoms of that metal, drawn at random from the perfect cell, and the difference is added to the initial-state shift. A defect's cell is aligned with the perfect one on the levels of the half of the atoms that lie furthest from the defect. The atoms described are any hydroxyl's O, the nearest metal to any H on metal and, where electrons are trapped, the nearby metal or pair of metals whose spheres gain most s electrons in r²SCAN. Beside an H, those must also match the metals that hold the electrons in our DFT code. If that leaves no O or no metal, the most changed one is added, which is that within 4 Å whose 1s level the defect moves most, up or down. In, Ga and Zn count as bonded to O within 2.65, 2.35 and 2.5 Å, and to H within 2.45, 2.2 and 2.25, and H to O within 1.3. Sites with no such form, which can be most of them, give no value. Two sites that lead to one form count once, and a quantity is over those that have it in all its methods.", "film's_making": "The film is modelled by 8 cubic, periodic and stoichiometric cells of 168 atoms, with no surface and no hydrogen of their own. A learned potential cooled each from a melt, at 10 K/ps from 1,900 to 700 K, in a swollen box that it then released, which left it less dense, with wider voids. r²SCAN relaxed the cells to zero pressure, though a cube keeps a shear stress of about 1 GPa, and aged them: it put a vacancy (neutral, and +2) or a proton at each O, or a hydride beside each metal atom, relaxed, undid that and relaxed again, and kept any form that was over 0.04 eV lower with no O–O or metal–metal bond. A wider search can still find lower ones. A sputtered or ALD film isn't made so, and its structure may differ.", "known_errors": "An initial-state shift can have the wrong sign beside a defect: in our first 450 or so defects, r²SCAN's hole added 0.4 to 1.0 eV at a hydroxyl, and took 0.3 to 1.0 eV from a metal with trapped electrons, 0.2 ± 0.1 from a hydride's metal and 0.1 ± 0.2 from an O beside a vacancy. Beside a charged defect that was alone, with no free carriers, the shifts would be roughly 0.2 eV higher for each positive charge and lower for each negative one, which can be 100% of them, and that isn't added. The few drawn atoms leave the zero of the shifts with a hole unsure by about 0.04 eV, or 8% of a shift of 0.5 eV. In five defects' cells, a cutoff of 600 eV or four k-points moved r²SCAN's shifts by at most 0.01 eV, or 2% of their mean size. Between gases, such shifts were within about 5% of those of PySCF with all electrons, though each metal had only two or three gases. No larger cell was tried, and no second code has repeated a film.", "lab_check": "Against hydroxyls' measured O 1s shifts in eight crystalline hydroxides and oxyhydroxides, r²SCAN's were 14% (0.16 eV) off on average, mostly too small, which passes our bar of 25%. LAK's and HSE06's were 12% off. In amorphous InGaZnO₄, ZnGa₂O₄ and ZnAl₂O₄, seven separations of O 1s from a metal's line, less the same in that metal's own oxide, were 92% (0.23 eV) off in r²SCAN, which misses that bar, though the sources themselves scatter by 0.1 to 0.3 eV. The shifts of metal–metal bonds in GaSe and InSe had the right sign and were 33% too small, but are too few for a test. No shift at a vacancy or a hydride was checked.", "summary_of": "XPS shifts", "density_g/cm³": 4.75, "cells": 8, "the Ga 2p shift of a metal with a share of the trapped electrons at charge −1 (with two electrons trapped on metals), with the hole, in eV": {"values": 5, "how_many_of_those_are_of_a_form_that": {"is shallow in r²SCAN, and may ionise in a larger cell": 2, "lies over another that a wider search found at its site": 2, "is of a sort that in HSE06 is almost never as stable as charge +1, except in Ga-rich films with no In": 5, "relaxes to another structure in HSE06": 1}, "mean": {"r²SCAN": -0.66, "LAK": -0.69, "HSE06": -0.72}, "standard_deviation": {"r²SCAN": 0.39, "LAK": 0.41, "HSE06": 0.45}, "least": {"r²SCAN": -0.99, "LAK": -1.06, "HSE06": -1.12}, "most": {"r²SCAN": -0.03, "LAK": -0.02, "HSE06": 0.0}}, "the Ga 2p shift of the nearest metal to an H on metal at charge +1, with the hole, in eV": {"values": 13, "how_many_of_those_are_of_a_form_that": {"leaves a lasting rearrangement of the film": 2, "lies over another that a wider search found at its site": 2}, "mean": {"r²SCAN": 0.33, "LAK": 0.34, "HSE06": 0.35}, "standard_deviation": {"r²SCAN": 0.31, "LAK": 0.3, "HSE06": 0.33}, "least": {"r²SCAN": -0.1, "LAK": -0.09, "HSE06": -0.14}, "most": {"r²SCAN": 0.93, "LAK": 0.94, "HSE06": 1.01}}, "the Ga 2p shift of the nearest metal to an H on metal at charge −1 (with two electrons trapped on metals), with the hole, in eV": {"values": 17, "how_many_of_those_are_of_a_form_that": {"is shallow in r²SCAN, and may ionise in a larger cell": 10, "lies over another that a wider search found at its site": 6, "is of a sort that in HSE06 is almost never as stable as charge +1, except in Ga-rich films with no In": 17, "leaves a lasting rearrangement of the film": 2}, "mean": {"r²SCAN": -0.11, "LAK": -0.1, "HSE06": -0.14}, "standard_deviation": {"r²SCAN": 0.27, "LAK": 0.27, "HSE06": 0.29}, "least": {"r²SCAN": -0.57, "LAK": -0.58, "HSE06": -0.64}, "most": {"r²SCAN": 0.61, "LAK": 0.6, "HSE06": 0.65}}, "the In 3d shift of a metal with a share of the trapped electrons at charge −1 (with two electrons trapped on metals), with the hole, in eV": {"values": 30, "how_many_of_those_are_of_a_form_that": {"is shallow in r²SCAN, and may ionise in a larger cell": 17, "lies over another that a wider search found at its site": 6, "is of a sort that in HSE06 is almost never as stable as charge +1, except in Ga-rich films with no In": 30, "relaxes to another structure in HSE06": 1, "leaves a lasting rearrangement of the film": 2}, "mean": {"r²SCAN": -0.59, "LAK": -0.56, "HSE06": -0.66}, "standard_deviation": {"r²SCAN": 0.41, "LAK": 0.41, "HSE06": 0.46}, "least": {"r²SCAN": -1.32, "LAK": -1.24, "HSE06": -1.47}, "most": {"r²SCAN": 0.12, "LAK": 0.21, "HSE06": 0.11}, "mean_by_the_atom's_neighbours,_or_for_a_hydroxyl's_H_by_its_O's": {"2 O (5 values)": {"r²SCAN": -0.27, "LAK": -0.21, "HSE06": -0.3}, "3 O (10 values)": {"r²SCAN": -0.63, "LAK": -0.58, "HSE06": -0.71}, "4 O (11 values)": {"r²SCAN": -0.72, "LAK": -0.71, "HSE06": -0.82}, "5 O (3 values)": {"r²SCAN": -0.44, "LAK": -0.42, "HSE06": -0.49}}}, "the In 3d shift of the nearest metal to an H on metal at charge +1, with the hole, in eV": {"values": 7, "how_many_of_those_are_of_a_form_that": {"leaves a lasting rearrangement of the film": 1, "lies over another that a wider search found at its site": 1}, "mean": {"r²SCAN": 0.25, "LAK": 0.25, "HSE06": 0.25}, "standard_deviation": {"r²SCAN": 0.2, "LAK": 0.22, "HSE06": 0.22}, "least": {"r²SCAN": -0.06, "LAK": -0.07, "HSE06": -0.05}, "most": {"r²SCAN": 0.51, "LAK": 0.51, "HSE06": 0.53}}, "the In 3d shift of the nearest metal to an H on metal at charge −1 (with two electrons trapped on metals), with the hole, in eV": {"values": 4, "how_many_of_those_are_of_a_form_that": {"is of a sort that in HSE06 is almost never as stable as charge +1, except in Ga-rich films with no In": 4, "relaxes to another structure in HSE06": 1, "is shallow in r²SCAN, and may ionise in a larger cell": 2, "lies over another that a wider search found at its site": 1}, "mean": {"r²SCAN": 0.08, "LAK": 0.09, "HSE06": 0.07}, "standard_deviation": {"r²SCAN": 0.34, "LAK": 0.34, "HSE06": 0.37}, "least": {"r²SCAN": -0.39, "LAK": -0.4, "HSE06": -0.46}, "most": {"r²SCAN": 0.35, "LAK": 0.36, "HSE06": 0.34}}, "the O 1s shift of the most changed O within 4 Å at charge +1, with the hole, in eV": {"values": 24, "how_many_of_those_are_of_a_form_that": {"leaves a lasting rearrangement of the film": 3, "lies over another that a wider search found at its site": 3}, "mean": {"r²SCAN": 0.27, "LAK": 0.27, "HSE06": 0.29}, "standard_deviation": {"r²SCAN": 0.35, "LAK": 0.36, "HSE06": 0.37}, "least": {"r²SCAN": -0.29, "LAK": -0.32, "HSE06": -0.31}, "most": {"r²SCAN": 0.83, "LAK": 0.83, "HSE06": 0.87}, "mean_by_the_atom's_neighbours,_or_for_a_hydroxyl's_H_by_its_O's": {"In2Ga (3 values)": {"r²SCAN": 0.33, "LAK": 0.34, "HSE06": 0.37}, "In2GaZn (3 values)": {"r²SCAN": 0.64, "LAK": 0.66, "HSE06": 0.68}, "In2Zn (3 values)": {"r²SCAN": 0.14, "LAK": 0.14, "HSE06": 0.16}, "InGaZn (4 values)": {"r²SCAN": 0.04, "LAK": 0.06, "HSE06": 0.05}, "InZn3 (3 values)": {"r²SCAN": 0.12, "LAK": 0.1, "HSE06": 0.11}}}, "the O 1s shift of the most changed O within 4 Å at charge −1 (with two electrons trapped on metals), with the hole, in eV": {"values": 26, "how_many_of_those_are_of_a_form_that": {"is shallow in r²SCAN, and may ionise in a larger cell": 14, "lies over another that a wider search found at its site": 7, "is of a sort that in HSE06 is almost never as stable as charge +1, except in Ga-rich films with no In": 26, "relaxes to another structure in HSE06": 1, "leaves a lasting rearrangement of the film": 2}, "mean": {"r²SCAN": -0.63, "LAK": -0.64, "HSE06": -0.68}, "standard_deviation": {"r²SCAN": 0.39, "LAK": 0.39, "HSE06": 0.42}, "least": {"r²SCAN": -1.39, "LAK": -1.4, "HSE06": -1.5}, "most": {"r²SCAN": 0.18, "LAK": 0.18, "HSE06": 0.22}, "mean_by_the_atom's_neighbours,_or_for_a_hydroxyl's_H_by_its_O's": {"GaZn2 (3 values)": {"r²SCAN": -0.53, "LAK": -0.57, "HSE06": -0.6}, "In2Ga (3 values)": {"r²SCAN": -0.41, "LAK": -0.41, "HSE06": -0.42}, "In2GaZn (3 values)": {"r²SCAN": -0.49, "LAK": -0.51, "HSE06": -0.52}, "In2Zn (3 values)": {"r²SCAN": -1.28, "LAK": -1.29, "HSE06": -1.38}, "InGaZn (6 values)": {"r²SCAN": -0.62, "LAK": -0.63, "HSE06": -0.67}}}, "the Zn 2p shift of a metal with a share of the trapped electrons at charge −1 (with two electrons trapped on metals), with the hole, in eV": {"values": 4, "how_many_of_those_are_of_a_form_that": {"is shallow in r²SCAN, and may ionise in a larger cell": 2, "lies over another that a wider search found at its site": 4, "is of a sort that in HSE06 is almost never as stable as charge +1, except in Ga-rich films with no In": 4}, "mean": {"r²SCAN": -0.22, "LAK": -0.23, "HSE06": -0.29}, "standard_deviation": {"r²SCAN": 0.53, "LAK": 0.54, "HSE06": 0.57}, "least": {"r²SCAN": -0.87, "LAK": -0.91, "HSE06": -0.98}, "most": {"r²SCAN": 0.43, "LAK": 0.42, "HSE06": 0.41}}, "the Zn 2p shift of the nearest metal to an H on metal at charge +1, with the hole, in eV": {"values": 4, "mean": {"r²SCAN": 0.3, "LAK": 0.29, "HSE06": 0.3}, "standard_deviation": {"r²SCAN": 0.26, "LAK": 0.27, "HSE06": 0.26}, "least": {"r²SCAN": -0.02, "LAK": -0.03, "HSE06": -0.03}, "most": {"r²SCAN": 0.6, "LAK": 0.61, "HSE06": 0.58}}, "the Zn 2p shift of the nearest metal to an H on metal at charge −1 (with two electrons trapped on metals), with the hole, in eV": {"values": 5, "how_many_of_those_are_of_a_form_that": {"is of a sort that in HSE06 is almost never as stable as charge +1, except in Ga-rich films with no In": 5, "is shallow in r²SCAN, and may ionise in a larger cell": 2}, "mean": {"r²SCAN": -0.13, "LAK": -0.16, "HSE06": -0.18}, "standard_deviation": {"r²SCAN": 0.42, "LAK": 0.42, "HSE06": 0.45}, "least": {"r²SCAN": -0.75, "LAK": -0.8, "HSE06": -0.84}, "most": {"r²SCAN": 0.33, "LAK": 0.27, "HSE06": 0.3}}, "the change from the perfect film in the mean initial-state shift of the O within 4 Å of the defect at charge +1, in eV": {"values": 24, "how_many_of_those_are_of_a_form_that": {"leaves a lasting rearrangement of the film": 3, "lies over another that a wider search found at its site": 3}, "mean": {"r²SCAN": 0.17}, "standard_deviation": {"r²SCAN": 0.12}, "least": {"r²SCAN": -0.1}, "most": {"r²SCAN": 0.38}}, "the change from the perfect film in the mean initial-state shift of the O within 4 Å of the defect at charge −1 (with two electrons trapped on metals), in eV": {"values": 26, "how_many_of_those_are_of_a_form_that": {"is shallow in r²SCAN, and may ionise in a larger cell": 14, "lies over another that a wider search found at its site": 7, "is of a sort that in HSE06 is almost never as stable as charge +1, except in Ga-rich films with no In": 26, "relaxes to another structure in HSE06": 1, "leaves a lasting rearrangement of the film": 2}, "mean": {"r²SCAN": -0.13}, "standard_deviation": {"r²SCAN": 0.13}, "least": {"r²SCAN": -0.39}, "most": {"r²SCAN": 0.17}}, "the change from the perfect film in the number of the cell's O with an initial-state shift of over +0.8 eV at charge +1": {"values": 24, "how_many_of_those_are_of_a_form_that": {"leaves a lasting rearrangement of the film": 3, "lies over another that a wider search found at its site": 3}, "mean": {"r²SCAN": 1.29}, "standard_deviation": {"r²SCAN": 1.43}, "least": {"r²SCAN": -1.0}, "most": {"r²SCAN": 5.0}}, "the change from the perfect film in the number of the cell's O with an initial-state shift of over +0.8 eV at charge −1 (with two electrons trapped on metals)": {"values": 26, "how_many_of_those_are_of_a_form_that": {"is shallow in r²SCAN, and may ionise in a larger cell": 14, "lies over another that a wider search found at its site": 7, "is of a sort that in HSE06 is almost never as stable as charge +1, except in Ga-rich films with no In": 26, "relaxes to another structure in HSE06": 1, "leaves a lasting rearrangement of the film": 2}, "mean": {"r²SCAN": -0.15}, "standard_deviation": {"r²SCAN": 0.97}, "least": {"r²SCAN": -2.0}, "most": {"r²SCAN": 1.0}}}